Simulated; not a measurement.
{"material": "amorphous ZnSnO₃", "defect": "Si in place of Zn", "method": "These results are calculated by density functional theory, in the hybrid HSE06 unless a key names another functional. The film is modelled by 6 periodic cells, with no surface, which were chosen from 8 for a low energy and a wide gap. First the learned potential PET-MAD-S 1.6 quenched them from the melt at about 60 K/ps, with springs to keep hot anions from pairing. r²SCAN then aged each by keeping whichever of over 100 local disturbances lowered it, and r²SCAN+rVV10 relaxed it to zero stress. Plain r²SCAN then relaxed its atoms once more. Each site is a random Zn atom of a cell. The film only relaxes about the defect, and isn't melted or annealed with it, so an impurity that was there during growth may be bonded otherwise. Our plane-wave PAW DFT code relaxed each charge at fixed volume and spin, first in r²SCAN (500 eV) from distorted starts and from the neighbouring charges' structures, and then in HSE06 (450 eV) from the best of those, at the k-point (¼, ¼, ¼), with Γ too for the band edges. Spin–orbit coupling and zero-point motion are left out. Charged cells have Kumagai and Oba's correction, and vertical levels that of Gake et al., both in our own code, with the film's dielectric constants from perturbation theory in r²SCAN, at Γ in one to three of its cells.", "known_error": "In our tests, mostly on vacancies, H and main-group guests in oxides and nitrides, a site's thermodynamic level in HSE06 moved by 0.05 eV in VASP at the same structures (root mean square), by 0.2 in a cell four times as large, and by 0.2 with 60% more starts, which moved a mean of six sites by 0.1. Most hardly moved, and a few by 1 eV or more. Those starts moved HSE06's vertical levels by 0.4 eV, and formation energies in both HSE06 and r²SCAN by 0.2, apart from two sites in Si₃N₄. Where we compared them, HSE06's gaps of such cells lay from about 1.5 eV under measured ones (SiO₂ and AlN) to about 1 over (Nb₂O₅), so whether a level near an edge is in a real film's gap isn't settled.", "check_against_measurements": "In HSE06, eleven vertical levels in amorphous oxides were 0.9 eV from measured absorption, photoemission and detrapping energies (root mean square), which misses our bar of 0.6, though an absorption also has the attraction that these leave out. The error in a change was 1.2 eV, against 2.1 for predicting none. HSE06's thermodynamic levels in two silicate glasses failed against redox potentials in melts: under 80% of pairs were in order, and changes were worse than predicting none. A melt compensates each charge and these cells don't, and the errors follow the defect's charge, by about 1 eV for each unit.", "definitions": "A level is the Fermi level at which two relaxed charges are equal in energy, whatever barrier lies between them. A vertical level keeps the atoms of its first charge, and has no attraction between electron and hole. Each method's edges are its own highest filled and lowest empty levels of the same cell with nothing added. They can be tail states, and they and the film's own traps can lie on the miscoordinated atoms that a fast quench leaves. U is the level at which a charge gains an electron less that at which it loses one. It is given only at sites where every carrier is on or beside the defect, and the spin on the Si changes in both steps with no bond between anions made or broken, so its mean needn't be the difference of the mean levels. A carrier counts as spread if under about half of it lies in a sphere of 15 atoms' volume. So small a cell can't hold a shallow, hydrogen-like state. A state with no unpaired electron is spin-restricted. Each method has its own state of each charge, which is the lowest that it found, except that one with a spread carrier has to be 0.7 eV lower to count, and one with a carrier trapped elsewhere 0.5 eV. Charges that weren't tried can be lower, as the film itself can trap further carriers. A bond is any contact within 0.45 Å of the covalent radii's sum that no third atom bridges at over 80°. Formation energies have the Fermi level at the method's own valence edge, and exchange atoms with Si and hcp Zn. They leave out what the glass itself gained, where undoing the defect shows a gain. If the Si held all the change, its formal valence would be the charge plus 2. An atom's spin or share is that in its Voronoi cell.", "charges_tried": ["+2", "+1", "0", "−1"], "site": "4 of 6", "place_angstrom": [9.17, 6.95, 3.56], "bonds_of_the_Zn_that_was_there_in_r2scan": "O at 1.97, O at 2.07, O at 2.07, O at 2.08, O at 2.22 Å", "the_host_cells_atoms_by_number_of_bonds_in_r2scan": {"O": {"2": 1, "3": 41, "4": 21}, "Sn": {"5": 6, "6": 15}, "Zn": {"3": 2, "4": 13, "5": 5, "6": 1}}, "structure_before_relaxing_made_from_the_r2scan_host": {"lattice_angstrom": [[10.878, 0.006, -0.156], [0.005, 10.866, -0.196], [-0.155, -0.196, 11.021]], "positions_angstrom": {"O1": [0.79, 6.66, 10.83], "O2": [1.73, 5.79, 3.19], "O3": [7.21, 0.14, 10.57], "O4": [5.81, 7.88, 1.13], "O5": [3.27, 4.72, 0.95], "O6": [8.1, 3.41, 1.06], "O7": [7.41, 4.2, 3.84], "O8": [0.83, 9.95, 6.44], "O9": [6.06, 5.36, 0.5], "O10": [10.7, 8.04, 2.7], "O11": [5.82, 1.5, 4.81], "O12": [10.4, 9.46, -0.04], "O13": [7.5, 3.48, 9.47], "O14": [6.75, 4.44, 6.76], "O15": [9.87, 5.52, 4.72], "O16": [2.96, 7.8, 2.01], "O17": [8.99, 9.56, 7.73], "O18": [9.81, 4.6, 7.81], "O19": [7.84, 8.43, 10.53], "O20": [10.19, 10.76, 4.23], "O21": [3.3, 8.38, 7.54], "O22": [1.54, 9.89, 9.2], "O23": [3.86, 0.44, 8.86], "O24": [8.97, 5.85, 9.97], "O25": [3.76, -0.02, 6.11], "O26": [9.73, 0.83, 9.32], "O27": [2.49, 2.2, 0.4], "O28": [3.95, 6.12, 5.53], "O29": [7.35, 7.23, 4.54], "O30": [10.14, 4.3, 2.32], "O31": [4.91, 6.12, 2.88], "O32": [1.84, 1.92, 5.36], "O33": [6.5, 1.12, 7.86], "O34": [8.63, 6.58, 1.6], "O35": [1.5, 3.01, 2.9], "O36": [5.41, 2.82, 1.73], "O37": [4.01, 3.56, 3.97], "O38": [3.8, 2.98, 6.84], "O39": [7.75, 9.29, 2.17], "O40": [5.23, 10.65, 1.62], "O41": [3.5, 1.09, 3.16], "O42": [1.72, 4.1, 8.83], "O43": [4.67, 3.0, 9.84], "O44": [4.52, 8.79, 3.88], "O45": [7.25, 10.03, 5.17], "O46": [1.22, 1.34, 7.93], "O47": [6.4, 6.35, 9.11], "O48": [6.02, 8.67, 7.16], "O49": [8.35, 6.66, 7.02], "O50": [9.0, 1.54, 6.76], "O51": [5.23, 9.17, 9.79], "O52": [10.28, 2.73, 4.35], "O53": [3.89, 5.8, 8.02], "O54": [3.52, 7.13, 10.26], "O55": [10.76, 1.19, 1.8], "O56": [1.66, 10.2, 3.4], "O57": [9.75, 8.15, 5.33], "O58": [1.45, 4.71, 5.99], "O59": [1.88, 7.72, 5.15], "O60": [2.55, 10.08, 0.68], "O61": [0.76, 6.72, 7.92], "O62": [7.9, 1.26, 2.95], "O63": [10.71, 3.93, 10.73], "Sn64": [6.34, 3.48, 0.01], "Sn65": [9.3, 4.96, 0.64], "Sn66": [7.91, 8.45, 6.25], "Sn67": [0.55, 4.47, 4.11], "Sn68": [7.85, 5.16, 8.32], "Sn69": [3.32, 6.93, 3.86], "Sn70": [8.88, 9.98, 9.74], "Sn71": [2.45, 6.61, 6.84], "Sn72": [6.51, 9.68, 0.46], "Sn73": [4.84, 7.52, 8.68], "Sn74": [3.37, 2.98, 2.11], "Sn75": [4.36, 6.45, 0.9], "Sn76": [10.35, 0.28, 7.44], "Sn77": [3.89, 1.79, 5.08], "Sn78": [1.74, 3.07, 7.1], "Sn79": [3.5, 9.91, 2.43], "Sn80": [8.72, 3.0, 3.04], "Sn81": [0.16, 5.34, 9.41], "Sn82": [0.42, 9.03, 4.6], "Sn83": [2.56, 10.3, 7.49], "Sn84": [0.66, 1.23, 3.84], "Zn85": [7.7, 5.4, 5.32], "Zn86": [4.86, 2.05, 8.22], "Zn87": [1.83, 8.23, 10.15], "Zn88": [8.21, 1.94, 8.58], "Zn89": [8.4, 10.45, 3.55], "Zn90": [10.22, 6.28, 6.47], "Zn91": [2.9, 3.63, 10.24], "Zn92": [9.32, 8.44, 1.23], "Zn93": [4.89, 4.78, 6.7], "Zn94": [0.6, 2.69, 0.96], "Zn95": [7.25, 1.08, 6.02], "Zn96": [5.64, 4.38, 3.31], "Zn97": [5.23, 9.6, 5.56], "Zn98": [7.25, 6.86, -0.06], "Zn99": [0.74, 10.53, 1.01], "Zn100": [2.76, 0.31, 10.47], "Zn101": [5.98, 1.25, 2.86], "Zn102": [1.1, 6.97, 1.72], "Zn103": [6.34, 7.88, 3.04], "Zn104": [5.85, 10.46, 8.57], "Si105": [9.17, 6.95, 3.56]}}, "gap_in_hse06_ev": 2.5, "gap_in_r2scan_ev": 1.29, "levels": [{"charges": "+2/+1", "above_valence_edge_in_hse06_ev": null, "below_conduction_edge_in_hse06_ev": null, "notes_on_hse06": ["Here there is no value, as a carrier is spread over the cell at charge +1."]}, {"charges": "+1/0", "above_valence_edge_in_hse06_ev": null, "below_conduction_edge_in_hse06_ev": null, "notes_on_hse06": ["Here there is no value, as a carrier is spread over the cell at charge +1."]}, {"charges": "0/−1", "above_valence_edge_in_hse06_ev": null, "below_conduction_edge_in_hse06_ev": null, "notes_on_hse06": ["Here there is no value, as a carrier is spread over the cell at charge −1."]}, {"charges": "+2/0", "above_valence_edge_in_hse06_ev": 3.01, "below_conduction_edge_in_hse06_ev": -0.51, "notes_on_hse06": ["Here it lies above the conduction edge, so charge 0 is at best metastable.", "Here a carrier lies mainly on the film's atoms beyond the defect's first neighbours at charge 0, in a trap that the film has anyway or that the defect made."]}], "states_in_hse06": [{"charge": "+2", "unpaired_electrons": 0, "lowest_of_the_charges_tried_at_fermi_levels": "throughout the gap", "formation_energy_in_r2scan_ev": -5.77, "correction_included_in_hse06_ev": 0.38, "bonds_of_the_added_Si": "O at 1.64, O at 1.64, O at 1.65, O at 1.68 Å", "unpaired_electrons_tried_in_either_method": [0], "starts": {"HSE06": 1, "r²SCAN": 7}, "largest_force_ev_per_angstrom": 0.044, "relaxed_positions_of_atoms_that_moved_over_0.15_angstrom": {"O8": [0.9, 10.11, 6.46], "O10": [10.2, 8.09, 3.14], "O12": [10.5, 9.38, 0.14], "O15": [9.9, 5.76, 4.47], "O17": [9.11, 9.65, 8.1], "O18": [9.69, 4.74, 7.8], "O22": [1.39, 9.98, 9.1], "O24": [8.8, 5.83, 10.09], "O26": [9.94, 0.94, 9.72], "O29": [7.72, 7.12, 4.15], "O34": [8.88, 6.46, 1.86], "O45": [7.38, 9.97, 5.27], "O46": [1.36, 1.43, 8.05], "O49": [8.15, 6.68, 6.91], "O50": [9.14, 1.35, 7.04], "O56": [1.58, 10.07, 3.3], "O57": [9.83, 8.27, 5.77], "Sn66": [8.05, 8.65, 6.63], "Sn70": [8.98, 10.09, 10.07], "Sn76": [10.6, 0.24, 7.84], "Sn82": [0.36, 9.11, 4.76], "Zn85": [7.5, 5.47, 5.33], "Zn87": [1.75, 8.31, 10.26], "Zn94": [0.36, 2.23, 0.34], "Zn99": [0.78, 10.34, 1.4], "Zn102": [1.59, 6.14, 1.32]}}, {"charge": "+1", "unpaired_electrons": 1, "carriers": "some spread over the cell", "bonds_of_the_added_Si": "O at 1.64, O at 1.64, O at 1.65, O at 1.68 Å", "atoms_with_most_spin": [{"atom": "Sn78", "spin": 0.03, "from_the_added_atom_angstrom": 6.2, "bonds": "O at 1.98, O at 2.01, O at 2.02, O at 2.07, O at 2.07 Å"}], "other_minima": [{"uncorrected_energy_over_this_in_hse06_ev": 0.29, "unpaired_electrons": 1}, {"uncorrected_energy_over_this_in_hse06_ev": 0.82, "unpaired_electrons": 1, "carriers": "some trapped elsewhere in the film"}], "unpaired_electrons_tried_in_either_method": [1], "starts": {"HSE06": 4, "r²SCAN": 15}, "largest_force_ev_per_angstrom": 0.038, "relaxed_positions_of_atoms_that_moved_over_0.15_angstrom": {"O8": [0.9, 10.12, 6.45], "O10": [10.2, 8.08, 3.14], "O12": [10.5, 9.38, 0.15], "O15": [9.89, 5.76, 4.47], "O17": [9.11, 9.65, 8.09], "O18": [9.7, 4.74, 7.79], "O22": [1.4, 9.97, 9.1], "O24": [8.81, 5.83, 10.08], "O26": [9.93, 0.95, 9.71], "O29": [7.71, 7.12, 4.15], "O34": [8.87, 6.47, 1.85], "O45": [7.37, 9.98, 5.27], "O46": [1.37, 1.42, 8.06], "O49": [8.15, 6.67, 6.91], "O50": [9.14, 1.36, 7.02], "O56": [1.58, 10.07, 3.3], "O57": [9.83, 8.27, 5.77], "Sn66": [8.05, 8.65, 6.63], "Sn70": [8.98, 10.09, 10.06], "Sn76": [10.59, 0.25, 7.83], "Sn82": [0.36, 9.1, 4.76], "Zn85": [7.5, 5.46, 5.32], "Zn87": [1.76, 8.31, 10.26], "Zn94": [0.35, 2.23, 0.33], "Zn99": [0.78, 10.35, 1.39], "Zn102": [1.59, 6.14, 1.32]}}, {"charge": "0", "unpaired_electrons": 0, "carriers": "some trapped elsewhere in the film", "bonds_of_the_added_Si": "O at 1.58, O at 1.62, O at 1.66, O at 1.67 Å", "trapped_pairs": [{"what": "a pair of electrons", "mainly_on": [{"atom": "Sn65", "share": 0.29, "from_the_added_atom_angstrom": 3.6, "bonds": "O at 2.04, O at 2.05, O at 2.11, O at 2.43, Zn at 2.67 Å"}, {"atom": "O24", "share": 0.17, "from_the_added_atom_angstrom": 5.4, "bonds": "Sn at 2.03, Sn at 2.07, Zn at 2.16, Sn at 2.43 Å"}]}], "other_minima": [{"uncorrected_energy_over_this_in_hse06_ev": -0.09, "unpaired_electrons": 0, "carriers": "some spread over the cell"}], "unpaired_electrons_tried_in_either_method": [0, 2], "starts": {"HSE06": 2, "r²SCAN": 32}, "largest_force_ev_per_angstrom": 0.02, "relaxed_positions_of_atoms_that_moved_over_0.15_angstrom": {"O3": [7.28, 0.0, 10.52], "O4": [5.78, 7.98, 1.3], "O9": [6.13, 5.51, 0.36], "O10": [10.82, 7.89, 2.81], "O12": [10.37, 9.35, 0.09], "O15": [10.16, 5.81, 4.52], "O18": [9.87, 4.35, 7.67], "O19": [7.85, 8.32, 10.65], "O24": [9.07, 6.0, 9.49], "O26": [9.74, 0.68, 9.36], "O29": [6.72, 7.42, 4.91], "O34": [8.45, 6.91, 2.72], "O39": [7.79, 9.48, 2.16], "O44": [4.33, 8.88, 3.92], "O47": [6.44, 6.37, 8.81], "O48": [5.98, 8.79, 7.27], "O49": [8.43, 6.54, 6.73], "O57": [9.55, 8.27, 4.93], "O62": [7.92, 1.39, 3.13], "Sn65": [9.28, 5.18, 0.68], "Sn67": [0.69, 4.44, 4.01], "Sn68": [7.91, 5.06, 8.12], "Sn70": [8.92, 9.82, 9.77], "Sn82": [0.53, 9.16, 4.63], "Zn85": [7.27, 5.62, 5.27], "Zn90": [10.28, 5.85, 6.45], "Zn92": [9.19, 8.36, 1.33], "Zn98": [7.43, 6.73, -0.47], "Zn102": [1.29, 6.75, 1.58], "Zn103": [6.64, 7.79, 3.03], "Si105": [9.65, 7.13, 3.73]}}, {"charge": "−1", "unpaired_electrons": 1, "carriers": "some spread over the cell", "bonds_of_the_added_Si": "O at 1.58, O at 1.62, O at 1.65, O at 1.67 Å", "atoms_with_most_spin": [{"atom": "Sn78", "spin": 0.06, "from_the_added_atom_angstrom": 5.9, "bonds": "O at 1.99, O at 2.02, O at 2.02, O at 2.09, O at 2.12 Å"}], "other_minima": [{"uncorrected_energy_over_this_in_hse06_ev": 0.38, "unpaired_electrons": 1}], "unpaired_electrons_tried_in_either_method": [1], "starts": {"HSE06": 4, "r²SCAN": 29}, "largest_force_ev_per_angstrom": 0.012, "relaxed_positions_of_atoms_that_moved_over_0.15_angstrom": {"O3": [7.28, 0.0, 10.53], "O4": [5.78, 7.99, 1.31], "O9": [6.14, 5.51, 0.35], "O10": [10.81, 7.88, 2.79], "O12": [10.37, 9.36, 0.1], "O15": [10.16, 5.82, 4.52], "O18": [9.88, 4.36, 7.66], "O19": [7.85, 8.33, 10.66], "O24": [9.08, 6.03, 9.46], "O29": [6.71, 7.43, 4.92], "O34": [8.43, 6.91, 2.73], "O39": [7.78, 9.48, 2.17], "O44": [4.35, 8.88, 3.91], "O47": [6.45, 6.37, 8.8], "O48": [5.98, 8.79, 7.27], "O49": [8.44, 6.54, 6.72], "O56": [1.61, 10.22, 3.26], "O57": [9.54, 8.28, 4.91], "O62": [7.92, 1.4, 3.12], "Sn65": [9.28, 5.19, 0.68], "Sn67": [0.7, 4.45, 4.01], "Sn68": [7.92, 5.06, 8.11], "Sn70": [8.93, 9.83, 9.78], "Sn82": [0.54, 9.16, 4.62], "Zn85": [7.26, 5.63, 5.26], "Zn90": [10.29, 5.86, 6.45], "Zn92": [9.2, 8.37, 1.34], "Zn98": [7.45, 6.73, -0.48], "Zn102": [1.28, 6.77, 1.59], "Zn103": [6.63, 7.8, 3.04], "Si105": [9.64, 7.13, 3.72]}}]}